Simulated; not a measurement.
{"formula": "Al0.633Mn0.367Sb", "space_group": "F-43m", "property": "random alloy", "of": {"alloy": "Al1-xMnxSb", "x": 0.367}, "method": {"name": "r²SCAN+rVV10 on a special quasirandom cell of 60 atoms, at 0 K and without the entropy of mixing", "program": "The DFT code, and icet 4.0 for the arrangement", "known_error": "We have no test on such alloys, and in our tests on eight alloys of two metals, the mixing energy missed the measured or fitted one by 17 meV per atom on average, and by 48 in Cu–Au."}, "notes": ["The cell's spins were started in the ferromagnetic order that was found for MnSb. No other start was tried, so a lower state may exist, and a real alloy's spins may be disordered. The mixing energy is taken from each end member's own lowest state, which for AlSb has no moments.", "In our tests on metals, r²SCAN made strong magnets' moments 14% too large on average, and gave moments to many that have no magnetic order, which can also shift a mixing energy.", "Without a U, r²SCAN's gap in a compound with moments on an open d shell can be several times too narrow, or missing.", "The distances are means over each shared site's 4 nearest atoms."], "structure": {"cell": {"a": 6.166}, "sites": [[{"Al": 0.633, "Mn": 0.367}, "4a", 0, 0, 0], ["Sb", "4c", 0.25, 0.25, 0.25]], "relaxed_in": "r²SCAN+rVV10", "starting_structure": "one between the relaxed AlSb and MnSb, both begun in the structure of AlSb, which is a measured one from the Crystallography Open Database"}, "values": {"mixing_energy_meV_per_atom": 27.4, "interaction_parameter_eV_per_shared_site": 0.236, "formation_energy_eV_per_atom": -0.074, "net_spin_moment_μB_per_atom": 0.73, "mean_sizes_of_spin_moments_in_atomic_spheres_μB": {"Mn": 4.09, "Sb": 0.1}, "density_g_per_cm3": 4.51, "volume_Å3_per_atom": 29.3, "volume_above_vegards_law_percent": 0.1, "mean_nearest_neighbour_distances_Å": {"Al–Sb": 2.67, "Mn–Sb": 2.68}}, "ground_state": {"method": "r²SCAN+rVV10", "program": "dft", "energy_above_hull_meV_per_atom": 164}, "notes_on_the_results": {"notes": ["The cell has no gap in r²SCAN+rVV10, so HSE06 wasn't run.", "Among measured and predicted phases the hull is of AlSb (F-43m) and MnSb (P6_3/mmc), and lies 137 meV per atom below the end members in this structure, from which the mixing energy is taken.", "The mixing energy takes the end members on the cell's own k-points, and would be 27.3 meV per atom with them on their usual meshes. In our tests on small cells of metals, the k-points left errors of up to 4 meV per atom in the mixing energy.", "The structure is the supercell's average, in AlSb's symmetry, and the atoms lie up to 0.11 Å from its sites. A learned potential took the relaxation's first steps, and DFT finished it.", "The formation energy is relative to fcc Al, antiferromagnetic δ-Mn (lower in r²SCAN+rVV10 than its usual form) and rhombohedral Sb."]}, "run_times": {"this_property": ["r²SCAN+rVV10 single point, 3 runs (2 atoms): from 3 s (6×6×6 k-mesh, spin-polarised) to 8 s (9×9×9 k-mesh) on 4 vCPUs, summing to 14 s.", "r²SCAN+rVV10 relaxation (2 atoms, 6×6×6 k-mesh, 4 steps): 6 s on 4 vCPUs (Intel Xeon 6975P-C).", "r²SCAN+rVV10 single point with band energies, 2 runs (2 atoms, 6×6×6 k-mesh): 4 s (bands at 46 k-points) and 4 s (bands at 19 k-points) on 4 vCPUs (Intel Xeon 6975P-C).", "r²SCAN+rVV10+SOC single point with band energies, 2 runs (2 atoms, 5×5×5 k-mesh): 4 s (bands at 9 k-points) and 9 s (with a search for the band edges over many further k-points) on 4 vCPUs (Intel Xeon).", "The learned potential PET-OMat, first guess at the structure, which DFT may not use (2 atoms): 8 s on 4 vCPUs (AMD EPYC).", "r²SCAN+rVV10 single point, 8 runs: from 6 s (2 atoms, 6×6×6 k-mesh, spin-polarised) to 44 s (2 atoms, 1,920 k-points, spin-polarised) on 4 vCPUs, summing to 2.4 min.", "r²SCAN+rVV10 single point, 3 runs (spin-polarised): from 8 s (8 atoms, 256 k-points, light settings) to 5.3 min (60 atoms, 4×4×4 k-mesh) on 16 vCPUs (AMD EPYC), summing to 5.6 min.", "r²SCAN+rVV10 relaxation, 3 runs (2 atoms, spin-polarised): from 7 s (9×9×9 k-mesh, 2 steps) to 13 s (12×12×12 k-mesh, 4 steps) on 4 vCPUs (AMD EPYC), summing to 29 s.", "r²SCAN+rVV10 relaxation, 7 runs (spin-polarised): from 7 s (4 atoms, 432 k-points, 2 steps) to 3.6 min (60 atoms, 3×3×3 k-mesh, 4 steps) on 16 vCPUs (AMD EPYC), summing to 4.7 min.", "r²SCAN+rVV10 single point with band energies, 3 runs (2 atoms, 15×15×15 k-mesh, spin-polarised): from 8 s (bands at 11 k-points) to 15 s (bands at 132 k-points) on 4 vCPUs (AMD EPYC), summing to 34 s.", "The learned potential PET-OMat, relaxations of the shaken end members, with the choice of their supercell (60 atoms): 26 s on 4 vCPUs (AMD EPYC).", "icet and the learned potential PET-OMat, search for a special quasirandom structure, and its relaxation to start DFT from (60 atoms): 47 s on 4 vCPUs (AMD EPYC).", "Together these used 3.1 vCPU-hours.", "Of these, the runs added for a random alloy's supercell (methods run: r²SCAN+rVV10, a learned potential) used 3.1 vCPU-hours.", "A calculation may also rest on runs that weren't added for it.", "Its runs, timed or not, include those on its pure end members."]}}